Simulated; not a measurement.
{"material": "amorphous SiO₂/largely crystalline HfO₂ with an oxide layer of 75% Rb and 25% Y", "family": "dipole layers between amorphous silica and largely crystalline hafnia", "design": {"dopant": "Rb", "codopant": "Y", "share": 25}, "added_cations_1e14_per_cm2": {"Rb": 5.44, "Y": 1.81}, "method": "Learned potentials made this structure. NEP89 quenched the two films, and PET-MAD relaxed them, and then, with every mass set to 25 u, melted the middle of the stack at 5000 K, held it at 3200 K for 4.5 ps, cooled it to 1400 K in 9 ps and then to 100 K, and relaxed it. r²SCAN at 500 eV (PAW, Γ point, dipole correction) then relaxed it for up to 12 steps, towards 0.12 eV/Å. Atoms tagged 0 stayed where the potentials put them, and those tagged 2 moved as one body. The undoped stacks' and crystalline oxides' values were calculated beforehand in the DFT code, with the same PAW files. A threshold shift is the vacuum step of a blank, which is the same stack with a layer of HfO₂, less this stack's.", "check_against_measurements": "This method missed its check: for six elements, differences between mean shifts were 0.32 V off, where 0.25 was allowed and predicting no change gives 0.44. That supports a large change's direction, and not its size. The other quantities are unchecked. No measured shift was compared for Rb. Measured with Y alone, in other stacks: −0.14 V for 0.1 nm of its oxide, and −0.22 V for 0.7 nm (Zheng et al., IEEE Transactions on Electron Devices, 2022).", "limits": "There is no silicon channel, gate metal or fixed charge, and the layer was put at the interface by hand. The potentials have no explicit long-range electrostatics. PET-MAD's energies favour large dipoles more than r²SCAN's do, so it probably exaggerates differences between layers. The slab's free faces can set its gap. The melt's height is fixed by an assumed volume for each oxide, which the added thickness mostly repeats.", "note": "This is one small glass. Its step scatters from glass to glass by 0.6 to 1.2 V, depending on the layer, so only the mean of many is a prediction. A state's shares are as the DFT code divides it among the atoms, and another division would give other shares.", "zero_of_the_shifts": "The blank only adds HfO₂ to HfO₂, which should shift nothing, yet its vacuum step lies 0.26 ± 0.05 V from that of the stack with no layer, for an unknown cause. So the zero of these shifts is unsure by about that much, and those from the blank were mostly more negative than the measured ones.", "threshold_shift_of_all_cells_V": {"mean": -1.668, "standard_error": 0.107, "cells": 122, "mean_from_the_stack_with_no_layer": -1.406}, "r2SCAN": {"vacuum_step_hafnia_less_silica_eV": -0.22, "slab_gap_eV": 2.832, "highest_filled_state_shares": {"O": 0.93, "Si": 0.07, "Hf": 0.0, "Rb": 0.0, "Y": 0.0}, "lowest_empty_state_shares": {"O": 0.52, "Si": 0.05, "Hf": 0.13, "Rb": 0.26, "Y": 0.04}, "threshold_shift_V": -1.42, "largest_force_left_eV_per_angstrom": 0.054, "dopants": {"Rb": {"effective_coordination_number": 4.99, "oxygen_bond_angstrom": 2.923, "share_of_its_oxygens_on_Si": 0.79, "share_of_its_oxygens_on_Hf": 0.21}, "Y": {"effective_coordination_number": 5.08, "oxygen_bond_angstrom": 2.21, "share_of_its_oxygens_on_Si": 0.22, "share_of_its_oxygens_on_Hf": 0.78}}, "Si_O_Si_bridges": 44, "oxygens_on_one_Si": 7, "O_O_bonds": 0}, "HSE06_on_that_structure": {"vacuum_step_hafnia_less_silica_eV": -0.268, "slab_gap_eV": 3.734}, "structure_from_the_learned_potentials": {"cell_angstrom": [10.5, 10.5, 29.0], "elements": "O O Si O Si O Si O O O O Si O Si O O Si O O O O O O Si O O O O Si O O O Si Si Si O O Si O O Si O Si O O Si Si O O Si O Si Si O Si Si O O O O O O O O O O O Si O O Si Si O O Hf Hf O O O Hf Hf O O O O Hf Hf O Hf O Hf Hf O O O O O O O Hf Hf O O O O O O O O O Hf Hf O O O Hf Hf O O Hf O Hf O O O O Hf O Hf Hf O Hf Hf O O O O O Hf O Hf O O O O O O Rb Rb Rb Rb O Y Y O O Rb Rb", "tags": "00001100111011010101000000110000100001011011001110101111010001100100101011122122111212212221211121221111211112211212122221222111222112221212122111111111111111", "positions_angstrom": [[2.664, 7.051, 7.296], [5.564, 3.476, 7.767], [6.219, 0.589, 6.797], [2.446, 10.055, 8.707], [3.875, 1.645, 12.841], [7.682, 10.194, 10.5], [6.163, 3.412, 6.267], [1.375, 8.033, 5.263], [5.122, 9.625, 9.756], [6.275, 7.078, 9.701], [9.052, 9.544, 12.907], [8.824, 4.387, 7.085], [5.214, 2.534, 12.467], [5.761, 3.144, 11.068], [7.292, 1.156, 7.909], [1.708, 4.388, 12.137], [5.41, 6.345, 5.773], [3.782, 7.198, 9.612], [6.736, 7.254, 5.464], [0.69, 8.647, 10.211], [0.376, 8.959, 7.515], [8.032, 5.595, 7.765], [9.531, 3.603, 8.325], [0.558, 3.048, 8.347], [3.46, 4.846, 8.346], [6.916, 9.828, 6.063], [4.042, 0.041, 12.635], [6.532, 2.061, 10.196], [0.179, 8.973, 5.916], [4.008, 6.889, 5.079], [3.392, 2.081, 8.367], [5.607, 4.732, 5.45], [1.524, 2.983, 11.456], [7.649, 8.38, 6.255], [3.836, 6.4, 8.223], [9.908, 4.815, 5.944], [5.872, 1.86, 5.8], [7.913, 10.298, 12.145], [5.21, 6.528, 7.372], [8.5, 6.165, 10.156], [9.221, 2.29, 11.412], [7.77, 8.082, 7.865], [5.087, 8.143, 10.162], [8.245, 5.915, 12.873], [9.162, 8.438, 5.617], [3.307, 0.58, 7.745], [7.623, 6.762, 8.875], [8.186, 1.476, 12.383], [0.221, 2.101, 12.012], [0.934, 4.253, 5.839], [2.728, 1.942, 11.729], [4.21, 3.451, 8.631], [7.586, 1.028, 9.538], [6.51, 9.916, 12.941], [1.144, 9.2, 8.872], [5.008, 9.26, 12.902], [0.987, 2.714, 5.217], [4.463, 3.576, 10.215], [1.383, 4.032, 7.368], [1.86, 5.415, 5.206], [4.829, 0.07, 7.493], [1.194, 3.095, 9.819], [9.072, 1.667, 9.909], [2.594, 0.757, 6.29], [7.766, 3.491, 6.285], [9.041, 3.896, 11.397], [0.278, 0.039, 5.41], [2.464, 6.873, 5.676], [4.533, 8.556, 14.254], [0.528, 1.597, 7.599], [8.056, 5.229, 11.483], [1.073, 1.298, 6.069], [4.881, 4.972, 18.341], [7.702, 7.03, 19.651], [8.762, 5.235, 19.733], [2.502, 8.662, 23.5], [1.032, 8.665, 22.107], [10.178, 5.171, 18.261], [9.003, 8.674, 21.899], [2.504, 1.66, 23.499], [8.838, 8.8, 19.616], [10.185, 10.466, 20.148], [10.48, 8.669, 18.233], [1.357, 10.414, 23.921], [2.236, 1.96, 18.072], [2.503, 5.158, 23.497], [10.42, 3.412, 22.384], [2.432, 10.337, 19.613], [7.757, 5.164, 23.484], [3.801, 6.911, 23.87], [5.166, 6.913, 22.394], [3.526, 1.666, 19.809], [3.8, 10.412, 23.875], [4.898, 3.373, 20.314], [7.637, 10.468, 20.081], [2.138, 5.113, 18.263], [9.003, 1.663, 21.902], [2.622, 7.996, 18.011], [1.035, 5.161, 22.101], [5.164, 10.413, 22.397], [3.513, 5.127, 19.834], [10.228, 1.694, 18.177], [4.888, 10.499, 20.212], [4.877, 6.804, 20.202], [3.749, 8.667, 21.914], [5.669, 7.003, 16.5], [10.149, 6.922, 20.227], [5.276, 10.448, 16.562], [7.382, 1.736, 18.173], [6.278, 8.664, 22.101], [5.167, 3.412, 22.394], [0.94, 3.462, 18.699], [7.678, 3.418, 20.134], [6.281, 1.661, 22.107], [10.164, 3.401, 20.239], [10.422, 6.913, 22.383], [3.592, 8.551, 19.791], [9.054, 6.916, 23.852], [6.61, 10.411, 23.919], [7.756, 8.664, 23.486], [9.006, 5.165, 21.899], [6.082, 6.659, 18.358], [1.356, 3.413, 23.921], [9.052, 10.416, 23.862], [3.753, 1.66, 21.913], [2.142, 10.271, 16.551], [1.009, 0.002, 18.213], [2.33, 6.867, 20.222], [7.758, 1.662, 23.49], [10.418, 10.416, 22.387], [3.801, 3.408, 23.87], [6.229, 10.44, 18.493], [8.812, 1.623, 19.76], [6.281, 5.164, 22.1], [6.611, 3.416, 23.915], [1.359, 6.91, 23.915], [5.134, 8.627, 18.498], [9.051, 3.414, 23.855], [1.027, 6.854, 18.694], [3.752, 5.159, 21.914], [6.242, 3.394, 18.751], [1.034, 1.664, 22.105], [6.612, 6.915, 23.914], [7.721, 9.185, 17.939], [7.389, 5.001, 18.16], [4.832, 1.867, 18.259], [3.489, 2.027, 14.347], [1.175, 9.846, 12.684], [4.291, 5.567, 13.023], [0.837, 5.976, 10.1], [7.695, 7.737, 14.699], [6.563, 4.527, 11.318], [3.599, 1.346, 16.383], [4.172, 8.547, 16.391], [2.354, 3.385, 20.156], [4.934, 8.029, 11.812], [10.319, 4.64, 14.067], [7.864, 0.745, 15.385]]}, "structure_after_r2SCAN": {"cell_angstrom": [10.5, 10.5, 29.0], "elements": "O O Si O Si O Si O O O O Si O Si O O Si O O O O O O Si O O O O Si O O O Si Si Si O O Si O O Si O Si O O Si Si O O Si O Si Si O Si Si O O O O O O O O O O O Si O O Si Si O O Hf Hf O O O Hf Hf O O O O Hf Hf O Hf O Hf Hf O O O O O O O Hf Hf O O O O O O O O O Hf Hf O O O Hf Hf O O Hf O Hf O O O O Hf O Hf Hf O Hf Hf O O O O O Hf O Hf O O O O O O Rb Rb Rb Rb O Y Y O O Rb Rb", "tags": "00001100111011010101000000110000100001011011001110101111010001100100101011122122111212212221211121221111211112211212122221222111222112221212122111111111111111", "positions_angstrom": [[2.664, 7.051, 7.296], [5.564, 3.476, 7.767], [6.219, 0.589, 6.797], [2.446, 10.055, 8.707], [3.929, 1.611, 12.736], [7.699, 10.17, 10.472], [6.163, 3.412, 6.267], [1.375, 8.033, 5.263], [5.176, 9.592, 9.712], [6.291, 7.023, 9.675], [9.157, 9.51, 12.823], [8.824, 4.387, 7.085], [5.253, 2.54, 12.43], [5.824, 3.166, 11.049], [7.292, 1.156, 7.909], [1.745, 4.327, 12.164], [5.41, 6.345, 5.773], [3.795, 7.195, 9.607], [6.736, 7.254, 5.464], [0.682, 8.66, 10.213], [0.376, 8.959, 7.515], [8.032, 5.595, 7.765], [9.531, 3.603, 8.325], [0.558, 3.048, 8.347], [3.46, 4.846, 8.346], [6.916, 9.828, 6.063], [4.165, 0.028, 12.486], [6.609, 2.091, 10.181], [0.179, 8.973, 5.916], [4.008, 6.889, 5.079], [3.392, 2.081, 8.367], [5.607, 4.732, 5.45], [1.558, 2.946, 11.438], [7.649, 8.38, 6.255], [3.836, 6.4, 8.223], [9.908, 4.815, 5.944], [5.872, 1.86, 5.8], [7.978, 10.251, 12.109], [5.21, 6.528, 7.372], [8.545, 6.167, 10.144], [9.271, 2.234, 11.378], [7.77, 8.082, 7.865], [5.129, 8.116, 10.119], [8.432, 5.855, 12.843], [9.162, 8.438, 5.617], [3.307, 0.58, 7.745], [7.65, 6.755, 8.872], [8.239, 1.426, 12.355], [0.267, 2.05, 11.993], [0.934, 4.253, 5.839], [2.778, 1.903, 11.624], [4.21, 3.451, 8.631], [7.616, 1.011, 9.527], [6.6, 9.828, 12.925], [1.137, 9.213, 8.875], [5.08, 9.225, 12.814], [0.987, 2.714, 5.217], [4.524, 3.598, 10.2], [1.383, 4.032, 7.368], [1.86, 5.415, 5.206], [4.829, 0.07, 7.493], [1.204, 3.1, 9.813], [9.13, 1.601, 9.876], [2.594, 0.757, 6.29], [7.766, 3.491, 6.285], [9.087, 3.837, 11.319], [0.278, 0.039, 5.41], [2.464, 6.873, 5.676], [4.486, 8.522, 14.118], [0.528, 1.597, 7.599], [8.148, 5.196, 11.457], [1.073, 1.298, 6.069], [5.085, 4.717, 18.115], [7.908, 6.787, 19.404], [8.967, 4.987, 19.51], [2.712, 8.409, 23.282], [1.242, 8.412, 21.889], [10.387, 4.918, 18.042], [9.213, 8.42, 21.682], [2.714, 1.407, 23.282], [9.05, 8.543, 19.386], [10.404, 10.225, 19.919], [10.703, 8.412, 18.028], [1.567, 10.16, 23.703], [2.431, 1.684, 17.887], [2.713, 4.905, 23.28], [10.63, 3.158, 22.166], [2.65, 10.075, 19.415], [7.967, 4.911, 23.266], [4.011, 6.658, 23.652], [5.376, 6.66, 22.176], [3.741, 1.415, 19.605], [4.01, 10.158, 23.657], [5.107, 3.127, 20.096], [7.851, 10.208, 19.865], [2.35, 4.861, 18.052], [9.213, 1.41, 21.684], [2.836, 7.728, 17.821], [1.245, 4.908, 21.883], [5.374, 10.159, 22.179], [3.726, 4.874, 19.621], [10.422, 1.444, 17.945], [5.103, 10.258, 19.996], [5.091, 6.542, 19.975], [3.959, 8.413, 21.696], [5.834, 6.761, 16.271], [10.347, 6.663, 20.01], [5.492, 10.215, 16.371], [7.591, 1.49, 17.971], [6.488, 8.411, 21.883], [5.377, 3.159, 22.176], [1.154, 3.21, 18.499], [7.882, 3.174, 19.92], [6.491, 1.408, 21.89], [10.368, 3.148, 20.015], [10.632, 6.66, 22.165], [3.803, 8.294, 19.593], [9.264, 6.663, 23.634], [6.82, 10.158, 23.701], [7.966, 8.411, 23.268], [9.216, 4.912, 21.681], [6.28, 6.4, 18.126], [1.566, 3.16, 23.703], [9.262, 10.162, 23.645], [3.963, 1.406, 21.696], [2.35, 10.009, 16.373], [1.215, -0.241, 18.033], [2.535, 6.615, 20.028], [7.968, 1.408, 23.272], [10.628, 10.162, 22.169], [4.011, 3.155, 23.652], [6.437, 10.188, 18.285], [9.017, 1.375, 19.546], [6.491, 4.911, 21.882], [6.821, 3.163, 23.697], [1.569, 6.657, 23.698], [5.355, 8.378, 18.303], [9.261, 3.161, 23.637], [1.241, 6.597, 18.502], [3.962, 4.906, 21.696], [6.452, 3.146, 18.542], [1.244, 1.411, 21.887], [6.822, 6.662, 23.696], [7.949, 8.951, 17.702], [7.601, 4.748, 17.931], [5.034, 1.628, 18.05], [3.494, 1.931, 14.24], [1.302, 9.795, 12.677], [4.381, 5.552, 13.077], [0.891, 5.994, 10.209], [7.874, 7.696, 14.636], [6.63, 4.538, 11.337], [3.793, 1.095, 16.194], [4.339, 8.328, 16.238], [2.56, 3.135, 19.943], [5.023, 7.977, 11.758], [10.327, 4.428, 14.115], [8.248, 0.591, 15.35]]}, "run_times": ["melt and quench of 2 cells with the learned potential PET-MAD, 64 runs (158 atoms): 3,027 to 5,849 s each on 4 vCPUs (AMD EPYC).", "r²SCAN relaxation, 123 runs (158 atoms): 144 to 1,060 s each on 16 vCPUs (AMD EPYC, Intel Xeon).", "HSE06 single point, 4 runs (158 atoms): 428 to 952 s each on 16 vCPUs (AMD EPYC, Intel Xeon)."]}